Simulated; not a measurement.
{"formula": "MoCrRuPt", "space_group": "Pmmm", "property": "electric field gradients and quadrupole couplings", "method": {"name": "r²SCAN", "program": "dft", "known_error": "These runs use the DFT code's usual PAW data, as the ground state did."}, "notes": ["The gradients are for atoms at rest. Vzz is the tensor's principal value of largest size. A coupling is the size of eQVzz/h, for the isotope's tabulated quadrupole moment Q (Stone, IAEA, INDC(NDS)-0833, 2021).", "Spin–orbit coupling is left out, which can move the gradients at and beside Pt. In our tests it moved some heavy elements' by next to nothing, and Bi's in Bi₂Se₃ by over half.", "We haven't compared a gradient at Pt with measurement, so the known error doesn't cover it.", "The gradients are those of the magnetic state, whose order, uneven filling of the orbitals or slight distortion can give a site a gradient or an asymmetry that the structure's symmetry forbids. Where it makes a site's atoms differ, the largest is given. An NQR line leaves out the hyperfine field of that order, which would split it.", "The remaining notes are on the crystal's structure and ground state.", "r²SCAN puts the magnetic metals Cr, Fe and Co too low in energy beside many of their compounds, so one that has been made can seem unstable, most of all where that element is among its competing phases.", "r²SCAN can give a metal moments that are too large, or that the real one lacks, and can choose the wrong order."], "caution": "Some of these results are doubtful; see the notes after them.", "values": {"sites": {"Mo": {"Vzz_1e21_V_per_m2": 2.07, "asymmetry": 0.46, "isotope": "95Mo", "quadrupole_coupling_size_MHz": 1.1, "highest_NQR_line_MHz": 0.318}, "Cr": {"Vzz_1e21_V_per_m2": -0.81, "asymmetry": 0.53, "isotope": "53Cr", "quadrupole_coupling_size_MHz": 2.93, "highest_NQR_line_MHz": 1.53}, "Ru": {"Vzz_1e21_V_per_m2": -2.98, "asymmetry": 0.96, "isotope": "101Ru", "quadrupole_coupling_size_MHz": 33.1, "highest_NQR_line_MHz": 8.82}, "Pt": {"Vzz_1e21_V_per_m2": -8.15, "asymmetry": 0.06, "Vzz_axis": "along c"}}}, "structure": {"cell": {"a": 3.766, "b": 3.81, "c": 3.975}, "sites": [["Mo", "1a", 0, 0, 0], ["Cr", "1d", 0.5, 0, 0.5], ["Ru", "1f", 0.5, 0.5, 0], ["Pt", "1g", 0, 0.5, 0.5]], "relaxed_in": "r²SCAN", "starting_structure": "a calculated one from the Alexandria database"}, "ground_state": {"method": "r²SCAN", "program": "dft", "energy_above_hull_meV_per_atom": 130, "magnetic_order": "ferrimagnetic"}, "notes_on_the_results": {"notes": ["By Löwdin's projections in the DFT code, Pt's d orbitals hold 8.81 electrons, and dxy + dx²−y² − (dxz + dyz)/2 − dz² is +0.03, with z along the axis of Vzz. These counts move charge from anions to cations, so they compare only between sites with like neighbours, and to about 0.03 electron. A positive imbalance makes Vzz more positive, but uneven p orbitals, which aren't counted, often outweigh it.", "The gradient at Pt is what is left of large parts that cancel.", "At Mo, Cr and Ru, a coarser mesh of k-points may change the gradient by up to a quarter, or by 0.04 × 10²¹ V/m² where it is small.", "Where the asymmetry is near 1, Vzz's sign and axis say little."]}, "run_times": {"this_property": ["r²SCAN single point with electric field gradients (4 atoms, 17,556 k-points, spin-polarised): 4.8 min on 16 vCPUs (Intel Xeon).", "r²SCAN single point with electric field gradients on a coarser k-mesh as a check (4 atoms, 6,720 k-points, spin-polarised): 40 s on 16 vCPUs (Intel Xeon).", "r²SCAN single point (4 atoms, 4,050 k-points, spin-polarised): 50 s on 16 vCPUs (Intel Xeon).", "Together these used 1.7 vCPU-hours."]}}